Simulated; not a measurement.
{"material": "amorphous Si₆₄Al₂₈P₈ oxide", "family": "silicate glasses and oxynitrides", "design": {"base": "Si", "second": "Al", "second_percent": 28, "third": "P", "third_percent": 8, "fourth": null, "fourth_percent": 0, "nitrogen": 0}, "nominal_atomic_percent": {"Al": 9.66, "O": 65.52, "P": 2.76, "Si": 22.07}, "method": "One cell of this glass, which learned potentials quenched from the melt and DFT then relaxed. One cell's values scatter about the glass's. Springs kept the hot anions from pairing. So fast a quench leaves more disorder than a real glass has, and the composition may really crystallise or unmix. VASP then calculated the cells in r²SCAN+rVV10 at one k-point, without spin. A cell counts as relaxed if no force is over 0.15 eV/Å. A learned potential proposes how the ions follow a strain or a field, and directions in which it slides are pinned. That can leave one cell's modulus a fifth too high. The moduli are Voigt's averages, an upper bound. Neighbours are counted within 1.32 times the cation's usual distance to its three nearest anions, and their means are over the cations. The mean bond length averages each kind of bond's median. The formation energy is from the elements' crystals and molecules, whose runs had their own cutoff and k-meshes, with no correction. The electrons' responses are plain r²SCAN's. The spectrum is of independent electrons on a finer mesh, with the empty bands raised by HSE06's shift. Tauc's line is fitted where α is 30,000 to 200,000 per cm, and no gap is given where it ends well below the cells' lowest transitions. The index is at 633 nm, from ε∞ in a finite field, with that spectrum's dispersion.", "check_against_measurements": {"summary": "Against measurements on dense films and bulk glasses of oxides and oxynitrides, this method's mean error, and its root-mean-square error in a change, were: density 1% low and 5% (45 cases); Young's modulus 18% low and 21% (29 cases); index 1% high and 3% (34 cases); dielectric constant κ 3% low and 37% (76 cases); Tauc gap 13% low and 23% (31 cases, and 1 with no value). Over amorphous materials of all sorts, they were 1% high and 2% for 50 bond lengths, and 1% high and 13% for 53 coordination numbers. No formation energy or thermal conductivity was compared.", "properties": {"density": {"bar": "met", "least_change_taken_as_resolved": "12%"}, "Young's modulus": {"bar": "missed, with an error in a change of 21% (23% among films), against a bar of 11% and 64% for predicting no change", "least_change_taken_as_resolved": "26%"}, "refractive index": {"bar": "missed, with an error in a change of 4.1% among films, against a bar of 3.5% and 19% for predicting no change", "least_change_taken_as_resolved": "7%"}, "dielectric constant κ": {"bar": "missed, with an error in a change of 37% (45% among films), against a bar of 15% and 90% for predicting no change", "least_change_taken_as_resolved": "57%"}, "Tauc gap": {"bar": "missed, with an error in a change of 23%, against a bar of 9% and 39% for predicting no change", "least_change_taken_as_resolved": "26%"}, "mean bond length": {"bar": "missed, with an error in a change of 2.7% among films, against a bar of 2% and 22% for predicting no change", "least_change_taken_as_resolved": "4%"}, "mean coordination number": {"bar": "missed, with an error in a change of 13% (15% among films), against a bar of 10% and 69% for predicting no change", "least_change_taken_as_resolved": "17%"}}}, "atoms_in_the_cell": {"Al": 9, "O": 63, "P": 3, "Si": 21}, "density_g_per_cm3": 2.607, "youngs_modulus_gpa": 76.842, "mean_coordination": 4.061, "mean_bond_length_angstrom": 1.657, "formation_energy_ev_per_atom": -2.949, "static_dielectric_constant": 4.87, "refractive_index": 1.548, "tauc_gap_ev": 6.46, "bulk_modulus_gpa": 49.743, "shear_modulus_gpa": 30.921, "electronic_dielectric_constant": 2.368, "hse06_gap_between_levels_at_gamma_ev": 6.206, "failures": [], "structure_from_the_learned_potential": {"cubic_cell_side_angstrom": 10.736, "positions_angstrom": {"Al": [[9.757, 9.66, 7.873], [3.279, 0.176, 9.172], [2.148, 9.744, 3.629], [6.48, 1.216, 0.986], [5.246, 3.893, 9.983], [6.365, 6.406, 0.823], [2.612, 1.49, 6.829], [7.21, 5.189, 8.151], [5.451, 9.423, 10.228]], "O": [[10.714, 10.179, 1.166], [0.944, 1.806, 6.833], [3.617, 1.796, 5.425], [5.239, 2.599, 0.644], [2.444, 7.084, 9.936], [8.063, 7.965, 4.846], [9.63, 1.137, 3.056], [7.213, 4.129, 6.748], [6.176, 5.367, 9.972], [6.019, 2.941, 8.773], [3.599, 4.224, 9.659], [3.968, 1.882, 2.882], [10.433, 1.682, 0.081], [5.5, 10.4, 1.056], [3.833, 5.566, 4.391], [3.745, 9.211, 9.526], [9.392, 7.952, 8.112], [10.447, 6.997, 10.153], [1.826, 5.123, 6.044], [0.334, 9.583, 6.623], [6.114, 8.889, 3.258], [3.552, 9.298, 2.634], [1.303, 5.665, 3.612], [2.547, 2.771, 0.722], [1.304, 4.95, 10.707], [7.301, 10.447, 4.952], [5.379, 8.035, 0.821], [2.452, 9.142, 5.303], [3.727, 1.74, 8.164], [2.006, 0.806, 3.83], [4.498, 7.243, 8.077], [8.626, 9.53, 2.77], [9.475, 2.217, 8.519], [2.123, 8.141, 7.601], [1.988, 0.392, 10.269], [6.999, 1.271, 2.613], [2.597, 10.497, 7.381], [10.306, 4.903, 1.808], [8.875, 3.753, 10.562], [6.525, 8.514, 9.249], [8.009, 5.908, 1.082], [6.079, 0.996, 6.939], [2.264, 3.333, 4.065], [10.365, 3.992, 6.882], [0.44, 9.567, 3.525], [6.841, 6.654, 7.335], [5.78, 6.126, 2.469], [8.302, 10.368, 7.367], [8.832, 5.607, 8.762], [8.071, 2.644, 4.705], [10.169, 6.429, 5.739], [7.749, 1.355, 10.53], [0.427, 6.134, 8.044], [5.922, 4.107, 4.302], [8.178, 5.305, 4.561], [1.096, 7.073, 1.512], [5.951, 9.13, 6.789], [4.102, 4.332, 2.204], [5.184, 0.387, 9.417], [9.804, 6.988, 3.267], [8.282, 3.426, 2.276], [10.512, 10.237, 9.278], [1.25, 3.121, 8.957]], "P": [[9.871, 6.688, 8.75], [1.811, 9.324, 6.658], [2.952, 1.944, 4.061]], "Si": [[1.18, 6.531, 0.006], [6.957, 10.402, 6.531], [7.34, 4.038, 5.159], [2.365, 4.949, 4.528], [5.055, 9.113, 2.088], [8.275, 2.07, 3.188], [0.223, 6.165, 2.545], [6.02, 7.891, 7.842], [5.026, 5.074, 3.365], [3.904, 2.889, 1.576], [0.103, 2.756, 7.83], [0.318, 5.399, 6.581], [2.162, 3.725, 10.148], [5.411, 1.562, 8.268], [3.224, 7.851, 8.791], [7.551, 9.218, 3.931], [8.995, 6.671, 4.625], [8.824, 4.544, 1.249], [0.396, 0.232, 10.553], [9.068, 2.206, 10.121], [10.056, 10.321, 2.649]]}}, "structure_relaxed_by_dft": {"cubic_cell_side_angstrom": 10.719, "positions_angstrom": {"Al": [[9.744, 9.65, 7.862], [3.289, 0.18, 9.159], [2.132, 9.727, 3.62], [6.464, 1.212, 0.978], [5.239, 3.891, 9.969], [6.354, 6.402, 0.817], [2.609, 1.494, 6.827], [7.199, 5.189, 8.141], [5.454, 9.407, 10.202]], "O": [[10.699, 10.154, 1.162], [0.937, 1.804, 6.795], [3.608, 1.76, 5.411], [5.23, 2.594, 0.64], [2.443, 7.073, 9.919], [8.035, 7.953, 4.836], [9.607, 1.126, 3.049], [7.192, 4.119, 6.749], [6.165, 5.37, 9.956], [6.027, 2.938, 8.774], [3.592, 4.201, 9.639], [3.963, 1.884, 2.881], [10.424, 1.685, 0.087], [5.488, 10.381, 1.047], [3.831, 5.555, 4.392], [3.75, 9.198, 9.502], [9.384, 7.95, 8.118], [10.431, 6.995, 10.154], [1.826, 5.116, 6.059], [0.332, 9.561, 6.618], [6.092, 8.873, 3.247], [3.528, 9.286, 2.618], [1.294, 5.641, 3.622], [2.529, 2.763, 0.727], [1.293, 4.938, 10.677], [7.296, 10.439, 4.93], [5.369, 8.018, 0.807], [2.446, 9.145, 5.296], [3.732, 1.743, 8.15], [1.992, 0.807, 3.796], [4.503, 7.223, 8.059], [8.598, 9.506, 2.745], [9.455, 2.199, 8.502], [2.125, 8.132, 7.584], [2.003, 0.395, 10.264], [6.977, 1.272, 2.607], [2.582, 10.487, 7.379], [10.293, 4.898, 1.802], [8.856, 3.743, 10.542], [6.531, 8.503, 9.223], [7.996, 5.906, 1.078], [6.078, 1.007, 6.917], [2.269, 3.322, 4.076], [10.329, 3.992, 6.872], [0.424, 9.54, 3.533], [6.85, 6.649, 7.303], [5.772, 6.122, 2.463], [8.291, 10.354, 7.352], [8.81, 5.616, 8.771], [8.063, 2.632, 4.705], [10.144, 6.431, 5.747], [7.741, 1.337, 10.515], [0.422, 6.126, 8.05], [5.914, 4.09, 4.293], [8.165, 5.291, 4.558], [1.117, 7.058, 1.524], [5.937, 9.128, 6.768], [4.093, 4.329, 2.198], [5.194, 0.385, 9.396], [9.787, 6.977, 3.267], [8.265, 3.421, 2.275], [10.512, 10.234, 9.257], [1.245, 3.107, 8.925]], "P": [[9.854, 6.687, 8.753], [1.807, 9.316, 6.65], [2.943, 1.932, 4.052]], "Si": [[1.183, 6.52, 0.014], [6.951, 10.397, 6.509], [7.329, 4.023, 5.159], [2.363, 4.938, 4.539], [5.034, 9.095, 2.076], [8.257, 2.063, 3.187], [0.227, 6.155, 2.549], [6.022, 7.881, 7.815], [5.022, 5.066, 3.362], [3.892, 2.884, 1.571], [0.092, 2.742, 7.799], [0.312, 5.396, 6.583], [2.148, 3.708, 10.125], [5.416, 1.566, 8.253], [3.226, 7.833, 8.772], [7.529, 9.202, 3.915], [8.975, 6.662, 4.625], [8.809, 4.539, 1.246], [0.409, 0.235, 10.542], [9.055, 2.196, 10.104], [10.033, 10.294, 2.643]]}}, "run_times": ["melt and quench on the learned potential PET-MAD-S 1.6 (with VASP's single points, to correct its pressure), 6 runs (96 to 99 atoms): 5,281 to 7,601 s each on 4 vCPUs (AMD EPYC).", "r²SCAN+rVV10 relaxation in VASP, 6 runs (96 to 99 atoms): 255 to 454 s each on 16 vCPUs (AMD EPYC, Intel Xeon).", "r²SCAN response to a field in VASP, 4 runs (96 to 99 atoms): 891 to 1,230 s each on 16 vCPUs (AMD EPYC, Intel Xeon).", "r²SCAN response to a field in VASP (again, by damped steps, as the Born charges had missed their sum rule), 2 runs (96 to 99 atoms): 1,555 to 1,856 s each on 16 vCPUs (AMD EPYC).", "r²SCAN+rVV10 force constants in VASP, 4 runs (96 to 99 atoms): 343 to 610 s each on 16 vCPUs (AMD EPYC, Intel Xeon).", "r²SCAN+rVV10 elastic constants in VASP, 6 runs (96 to 99 atoms): 716 to 1,151 s each on 16 vCPUs (AMD EPYC).", "HSE06 levels in VASP, 4 runs (96 to 99 atoms): 100 to 145 s each on 16 vCPUs (AMD EPYC, Intel Xeon).", "r²SCAN optical spectrum in VASP, 4 runs (96 to 99 atoms): 301 to 596 s each on 16 vCPUs (AMD EPYC, Intel Xeon)."]}